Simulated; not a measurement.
{"formula": "LiB3O5", "space_group": "Pna2_1", "property": "relaxed structure and ground state", "method": {"name": "BEEF-vdW", "program": "VASP 6.6.1", "in_general": "The crystal is relaxed with density functional theory in VASP, a plane-wave PAW code, using BEEF-vdW, a nonlocal van der Waals functional that was trained on molecules, solids and surfaces, with spin. DFT starts from a learned potential's guess (PET-MAD or PET-OMat) where that lies near the starting structure, and from the starting structure too where the guess goes far. A few collinear magnetic orders are tried wherever a moment survives, and the relaxation keeps the starting symmetry unless such an order lowers it. All this is at 0 K, for perfectly ordered crystals, without zero-point energy, spin–orbit coupling or a Hubbard U. VASP gives the energies, forces and stresses, and our own optimiser moves the atoms and the cell, with the stress corrected for the finite cutoff."}, "structure": {"cell": {"a": 8.508, "b": 7.403, "c": 5.259}, "sites": [["Li", "4a", 0.0799, 0.0689, 0], ["B", "4a", 0.0099, 0.665, 0.1283], ["B", "4a", 0.1593, 0.7473, 0.7531], ["B", "4a", 0.1926, 0.4409, 0.9344], ["O", "4a", 0.0597, 0.7983, 0.9539], ["O", "4a", 0.0841, 0.5035, 0.132], ["O", "4a", 0.1132, 0.2928, 0.7867], ["O", "4a", 0.164, 0.8712, 0.5588], ["O", "4a", 0.2403, 0.5882, 0.7543]], "relaxed_in": "BEEF-vdW", "starting_structure": "a measured one from the Crystallography Open Database", "before_relaxation": {"space_group": "Pna2_1", "cell": {"a": 8.444, "b": 7.378, "c": 5.142}, "sites": [["Li", "4a", 0.0872, 0.0667, 0], ["B", "4a", 0.0097, 0.6643, 0.1448], ["B", "4a", 0.1571, 0.7485, 0.7651], ["B", "4a", 0.1943, 0.4432, 0.9481], ["O", "4a", 0.0581, 0.7978, 0.9694], ["O", "4a", 0.0865, 0.5044, 0.152], ["O", "4a", 0.1161, 0.2954, 0.8008], ["O", "4a", 0.1613, 0.8748, 0.5707], ["O", "4a", 0.2388, 0.5903, 0.7646]]}}, "values": {"volume_Å3_per_atom": 9.2, "density_g_per_cm3": 2.39, "formation_energy_eV_per_atom": -2.411, "band_gap_eV": 6.63, "least_direct_gap_eV": 6.63, "magnetic_order": "none"}, "measured": ["Measured at 293 K: a = 8.444 Å, b = 7.378 Å and c = 5.142 Å (Acta Crystallographica B, 1997; COD 2101954). The relaxed volume is 3.4% larger. In the measured cell, the relaxed fractional coordinates put every atom within 0.10 Å of its measured place."], "notes_on_the_results": {"notes": ["Relaxed LiB₃O₅: space group Pna2_1, 36 atoms in the primitive cell, 9.20 Å³ per atom, 2.39 g/cm³", "Neighbours: Li has 4 O at 2.02 to 2.14 Å [LiO₄, with angles of 93 to 139°; 2 more O at 2.83 to 2.84 Å]. B1 and B2 have 3 O at 1.35 to 1.41 Å. B3 has 4 O (1 at 1.47, 1 at 1.48 and 2 at 1.50 Å). O1, O3, O4 and O5 have 2 B at 1.36 to 1.50 Å (119 to 126° apart) and 1 Li at 2.02 to 2.14 Å. O2 has 2 B at 1.35 and 1.47 Å (124° apart). The shortest Li–Li distance is 3.13 Å.", "Formation energy: −2.411 eV per atom, from bcc Li (space group Im-3m), α-rhombohedral B (space group R-3m) and O₂ molecules.", "Magnetism: no moments survive from a start with parallel spins.", "Band gap (BEEF-vdW): 6.63 eV, direct, at Γ."]}, "run_times": {"this_calculation": ["The learned potential PET-MAD, first guess at the structure, which DFT may not use (36 atoms): 16 s on 4 vCPUs (Intel Xeon).", "VASP, BEEF-vdW single point, 2 runs (36 atoms): 77 s (16 k-points, spin-polarised, light settings) and 2.9 min (60 k-points) on 32 vCPUs.", "The learned potential PET-OMat, finite-difference Hessian to precondition DFT's relaxation (36 atoms): 11 s on 4 vCPUs (AMD EPYC).", "VASP, BEEF-vdW relaxation (36 atoms, 16 k-points, 5 steps): 5.4 min on 32 vCPUs (AMD EPYC).", "VASP, BEEF-vdW single point with band energies (36 atoms, 45 k-points, bands at 59 k-points): 4.6 min on 32 vCPUs (AMD EPYC).", "Together these used 7.6 vCPU-hours."]}}